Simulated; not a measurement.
{"formula": "Sc2FeGe2", "space_group": "Pbam", "property": "magnetic moments under pressure", "method": {"name": "r²SCAN, from cells of slightly less and more volume with the shape and atoms relaxed, at 0 K", "program": "dft", "known_error": "In our tests of r²SCAN on three strongly magnetic metals, the net moment's fall with pressure was within 12% of the measured one in two of them, but three times too small in YFe₂, and in 29 crystals whose d ln m/d ln V was 1 or more, another meta-GGA found no magnetic order in half, and typically differed by a factor of two in the rest."}, "notes": ["The remaining notes are on the crystal's structure and ground state.", "r²SCAN puts the magnetic metals Cr, Fe and Co too low in energy beside many of their compounds, so one that has been made can seem unstable, most of all where that element is among its competing phases.", "r²SCAN can give a metal moments that are too large, or that the real one lacks, and can choose the wrong order."], "caution": "The crystal's structure or ground state is in some doubt; see the notes after the results.", "structure": {"cell": {"a": 6.425, "b": 6.624, "c": 4.091}, "sites": [["Sc", "4g", 0.1933, 0.35, 0], ["Fe", "2b", 0, 0, 0.5], ["Ge", "4h", 0.1344, 0.6411, 0.5]], "relaxed_in": "r²SCAN", "starting_structure": "a calculated one from the Alexandria database"}, "values": {"log_moment_slope_with_log_volume": 1.23, "hydrostatic_bulk_modulus_GPa": 98.2}, "ground_state": {"method": "r²SCAN", "program": "dft", "energy_above_hull_meV_per_atom": 74, "magnetic_order": "antiferromagnetic"}, "notes_on_the_results": {"notes": ["With 2% less and more volume (steps of 0.02 in ln V), and the shape and atoms relaxed, in the same magnetic order, the pressure changes by +2.06 and −1.87 GPa, which is a bulk modulus of 98.2 GPa. Each 1% of volume changes a by 0.44%, b by 0.34% and c by 0.23%.", "The integral of the spin density's size, which is 0.65 μB per atom, changes by −2.50% when squeezed and by +2.41% when stretched, so d ln m/d ln V is 1.23.", "The remaining notes are on the crystal's structure and ground state.", "The crystal's relaxation began in space group P4/mbm with 10 atoms in the primitive cell, and didn't keep that symmetry.", "Another structure of this formula, one built by analogy with a form of Sc₂FeSi₂, in space group C2/m, lies 30 meV per atom below the crystal.", "The pattern of the opposed spins is in doubt, since the order that was lowest in rougher runs seems to lack a change of structure by which the ground state gained.", "Against the structure on which the magnetic orders were first compared, the lowest one's relaxation strains the crystal by up to 2.4% and shifts atoms by up to 0.20 Å."]}, "run_times": {"this_property": ["r²SCAN relaxation in a fixed cell, 8 runs (20 atoms, 252 k-points, spin-polarised): from 2.0 min (2 steps) to 4.2 min (4 steps) on 16 vCPUs (Intel Xeon), summing to 23 min."]}}